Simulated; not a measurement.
{"formula": "Y3Pd2Ga7", "space_group": "Cmmm", "property": "plasma frequency and Fermi velocity", "method": {"name": "r²SCAN", "program": "The DFT code and BoltzTraP2 26.3.1", "known_error": "In our tests on 28 metals, its plasma frequencies missed the measured ones by 13% in the median and were mostly too high, most of all in the magnets Fe and FeSn, at 1.7 and 2.6 times the measured."}, "notes": ["BoltzTraP2 interpolated the bands from 179 irreducible k-points. The sums over the Fermi surface are at 300 K, without spin–orbit coupling. The plasma frequency is Drude's, unscreened. All electrons are taken to have one mean free path λ, which isn't calculated. Correlations that make electrons heavier are left out."], "values": {"plasma_frequency_eV": 4.39, "rms_fermi_velocity_1e5_m_per_s": 5.97, "resistivity_times_mean_free_path_1e-16_ohm_m2": 16.5, "lowest_plasma_frequency_eV": 2.7, "highest_plasma_frequency_eV": 5.1, "resistivity_times_mean_free_path_along_best_axis_1e-16_ohm_m2": 12.9, "resistivity_times_mean_free_path_along_worst_axis_1e-16_ohm_m2": 36.8}, "structure": {"cell": {"a": 4.182, "b": 26.491, "c": 4.192}, "sites": [["Y", "2a", 0, 0, 0], ["Y", "4j", 0, 0.3174, 0.5], ["Pd", "4i", 0, 0.1319, 0], ["Ga", "2c", 0.5, 0, 0.5], ["Ga", "4i", 0, 0.2249, 0], ["Ga", "4i", 0, 0.4186, 0], ["Ga", "4j", 0, 0.0813, 0.5]], "relaxed_in": "r²SCAN", "starting_structure": "a calculated one from the Alexandria database"}, "ground_state": {"method": "r²SCAN", "program": "dft", "energy_above_hull_meV_per_atom": 48, "magnetic_order": "none"}, "notes_on_the_results": {"notes": ["The plasma frequency is 5.10 eV along c, 4.94 along a and 2.70 along b, with a root mean square of 4.39. On their own k-mesh, these sums have 0.40 states per eV and atom at the Fermi level.", "The resistivity times λ is 12.9 × 10⁻¹⁶ Ω m² along a, 13.0 along c and 36.8 along b, with a harmonic mean of 16.5."]}, "run_times": {"this_property": ["r²SCAN single point with band energies, 3 runs (12 atoms, 200 k-points): from 8 s (bands at 85 k-points) to 36 s (bands at 320 k-points) on 16 vCPUs (Intel Xeon), summing to 63 s.", "BoltzTraP2, band interpolation and Boltzmann transport, 2 runs (12 atoms, 8 bands): 3 s (85 irreducible k-points) and 4 s (179 irreducible k-points) on 4 vCPUs (AMD EPYC).", "Together these used 17 vCPU-minutes."]}}